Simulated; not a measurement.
{"formula": "GaAlF6", "space_group": "R-3", "property": "point defect", "of": {"defect": "Pm on Ga's site"}, "method": {"name": "HSE06 supercell at one k-point, with the atoms held where r²SCAN left them after a search in PBEsol, and corrected for its size, with the 4f electrons of Pm held in the core, as many as Pm³⁺ has", "program": "VASP 6.6.1, with our DFT code for the band gap and the permittivities, and pydefect 0.10.1 for the correction", "known_error": "This sort of defect wasn't checked systematically, but donors' levels deeper than 0.1 eV were 0.3 eV from measured ones on average, and anion vacancies' 0.5 eV; any level at which the 4f shell of Pm gains or loses an electron is missing, and so is any charge that needs one; it binds localised holes less deeply than our study in r²SCAN, by up to 2 eV in the widest gaps."}, "notes": ["Charges from +2 to −2 were calculated, in a supercell of 64 atoms whose images lie 9.8 Å apart. There, at one mean-value k-point, away from Γ, VASP relaxed 18 defect structures with PBEsol, and then, with r²SCAN, the best at each charge that the defect held. A relaxation stops, often at its first step in the second functional, once it is predicted to gain under 4 meV more in the first or 8 meV in the second, and that gain is counted. One that runs out of steps may have up to 50 meV left. The size correction (after Kumagai and Oba) uses a static permittivity of 5.2 to 5.7 by axis.", "An electron that might trap itself beside it wasn't sought.", "The remaining notes are on the crystal's structure and ground state.", "The gap of a halide in r²SCAN is typically 25 to 35% too narrow, by our tests."], "caution": "Some of these results are doubtful; see the notes after them.", "structure": {"cell": {"a": 4.903, "c": 12.792}, "sites": [["Ga", "3a", 0, 0, 0], ["Al", "3b", 0, 0, 0.5], ["F", "18f", 0.0082, 0.3986, 0.2481]], "relaxed_in": "r²SCAN", "starting_structure": "a calculated one from the Alexandria database"}, "values": {"stable_charges": null, "transition_levels": null}, "ground_state": {"method": "r²SCAN", "program": "our DFT code", "energy_above_hull_meV_per_atom": 4, "magnetic_order": "none"}, "notes_on_the_results": {"notes": ["VASP then ran HSE06 on four of the defect's structures and on the perfect cell, with the atoms held. Those are the states that were stable in r²SCAN or might become so, and the hybrid hasn't tested any other charge. The valence-band top is the perfect cell's highest level, moved by r²SCAN's step from its k-point to the true top, and the gap of 8.9 eV is HSE06's by our DFT code.", "Its levels in HSE06 aren't settled, since the study in r²SCAN, with self-interaction taken out, traps a hole on it, and the hybrid binds it less than that study does, and by under 0.6 eV if at all, on a structure from that study.", "Counting from the valence-band top, the study from r²SCAN's energies, in the same gap, has (+1/0) at 2.18 eV; (0/−2) at 8.57 eV. That study's energy at a charge of +1 isn't plain r²SCAN's, whose self-interaction tends to spread a carrier. The trapped hole's energy is taken from its orbital, as calculated in the same structure without that carrier.", "These further numbers aren't settled. By HSE06's own states, at +1, 0, −1 and −2, (+1/0) lies 0.56 eV above the valence-band top, and (0/−2) lies 0.31 eV below the conduction-band bottom."]}, "run_times": {"this_property": ["Our DFT code, r²SCAN single point (8 atoms, 100 k-points): 5 s on 4 vCPUs (AMD EPYC).", "Our DFT code, HSE06 single point with band energies (8 atoms, 4×4×4 k-mesh, bands at 1 k-point): 15 s on 16 vCPUs (AMD EPYC).", "Our DFT code, r²SCAN single point with band energies (8 atoms, 6×6×6 k-mesh, bands at 4 k-points): 6 s on 4 vCPUs (AMD EPYC).", "Our DFT code, r²SCAN DFPT Γ-point phonons, permittivity and Born charges with their ground state (8 atoms, 100 k-points, further k-points of its own for the field's response): 11 s on 16 vCPUs (AMD EPYC).", "pydefect, finite-size charge corrections, 24 runs: 2 to 3 s each on 4 vCPUs, summing to 49 s.", "Its runs, timed or not, include those on the perfect crystal, and the semilocal search for the defect's structures."]}}